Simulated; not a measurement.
{"formula": "Zn3TeO6", "space_group": "R3", "property": "elastic stiffness", "method": {"name": "r²SCAN, from the stresses under strains of about 1% with the atoms relaxed, at 0 K", "program": "dft", "known_error": "In our tests of r²SCAN on semiconductors and insulators without moments, the bulk modulus was typically 6% from the measured one (167 crystals), and the shear modulus 4%, mostly too high (57)."}, "notes": ["The constants are the independent ones, in Voigt's notation, with x along a and y in the plane of a and b.", "The first three moduli are a polycrystal's, as Hill's means of Reuss's and Voigt's bounds, and they give the sound speeds and the Debye temperature. The hydrostatic bulk modulus is a single crystal's, in the limit of zero pressure. The minimum conductivity is Cahill's estimate of what vibrations alone would carry in the same solid fully disordered, at high temperature, and isn't the crystal's.", "An elastically stable crystal can still have unstable vibrations.", "The values leave out spin–orbit coupling.", "The remaining notes are on the crystal's structure and ground state.", "The gap of an oxide of Zn, Cd, In or tetravalent Sn in r²SCAN is often half the real one."], "caution": "The crystal's structure or ground state is in some doubt; see the notes after the results.", "values": {"bulk_modulus_GPa": 170, "shear_modulus_GPa": 52.7, "young_modulus_GPa": 143, "poisson_ratio": 0.36, "elastically_stable": true, "elastic_constants_GPa": {"C11": 290, "C12": 159, "C13": 103, "C33": 241, "C44": 38.5, "C14": 17.5, "C15": -6.1}, "density_g_per_cm3": 6.5, "hydrostatic_bulk_modulus_GPa": 168, "bulk_modulus_bounds_GPa": [168, 172], "shear_modulus_bounds_GPa": [46.6, 58.9], "universal_anisotropy_index": 1.3, "bulk_over_shear_modulus": 3.22, "young_moduli_along_x_y_z_GPa": [172, 172, 194], "linear_compressibilities_along_x_y_z_per_TPa": [1.59, 1.59, 2.79], "longitudinal_sound_speed_km_per_s": 6.08, "transverse_sound_speed_km_per_s": 2.85, "mean_sound_speed_km_per_s": 3.21, "debye_temperature_K": 433, "minimum_lattice_thermal_conductivity_W_per_m_K": 1.3}, "structure": {"cell": {"a": 5.19, "c": 13.794}, "sites": [["Zn", "3a", 0, 0, 0], ["Zn", "3a", 0, 0, 0.2201], ["Zn", "3a", 0, 0, 0.4919], ["Te", "3a", 0, 0, 0.7068], ["O", "9b", 0.0321, 0.6994, 0.7786], ["O", "9b", 0.0452, 0.3708, 0.2844]], "relaxed_in": "r²SCAN", "starting_structure": "a calculated one from the Open Quantum Materials Database"}, "ground_state": {"method": "r²SCAN", "program": "dft", "energy_above_hull_meV_per_atom": 30, "magnetic_order": "none"}, "notes_on_the_results": {"notes": ["The remaining notes are on the crystal's structure and ground state.", "The crystal lies 30 meV per atom above another structure of this formula, one built by analogy with a form of Zn₂CoTeO₆, in space group C2/c.", "Another structure of this formula, a measured one (COD 2211529) in space group C2/c, lies 23 meV per atom below the crystal."]}, "run_times": {"this_property": ["r²SCAN relaxation in a fixed cell for the elastic constants, 5 runs (10 atoms, 6×6×6 k-mesh): from 6 s (2 steps) to 28 s (5 steps) on 16 vCPUs, summing to 96 s."]}}